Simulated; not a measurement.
{"formula": "HgGa4Sb4Te", "space_group": "R3m", "property": "second-order optical susceptibility", "method": {"name": "r²SCAN perturbation theory to third order, for the electrons at low frequency with the ions held, on the structure from r²SCAN+rVV10", "program": "The DFT code, with our own scripts for the figures over directions", "known_error": "The error of these figures isn't known, since our tests against measurement counted no such run."}, "notes": ["The response has local fields but no excitons, and keeps r²SCAN's own gap, which is about 0.2 eV on its k-mesh, though a mesh can miss the band edges.", "The remaining notes are on the crystal's structure and ground state.", "Without spin–orbit coupling, a narrow gap in r²SCAN+rVV10 of a compound of Sb, Te, Hg or Tl can be too wide as well as too narrow.", "With spin–orbit coupling a gap in r²SCAN+rVV10 is usually too narrow, so it needn't be nearer the real one than the gap without."], "caution": "Some of these results are doubtful; see the notes after them.", "structure": {"cell": {"a": 4.352, "c": 54.059}, "sites": [["Hg", "3a", 0, 0, 0], ["Ga", "3a", 0, 0, 0.196], ["Ga", "3a", 0, 0, 0.3993], ["Ga", "3a", 0, 0, 0.594], ["Ga", "3a", 0, 0, 0.7976], ["Sb", "3a", 0, 0, 0.0502], ["Sb", "3a", 0, 0, 0.245], ["Sb", "3a", 0, 0, 0.4483], ["Sb", "3a", 0, 0, 0.8466], ["Te", "3a", 0, 0, 0.6425]], "relaxed_in": "r²SCAN+rVV10", "starting_structure": "a calculated one, made by putting other elements into a structure from the Materials Project or the Crystallography Open Database and relaxing it with the learned potential PET-OMat"}, "values": {"powder_d_pm_per_V": null, "largest_d_with_pump_and_harmonic_polarised_alike_pm_per_V": null}, "ground_state": {"method": "r²SCAN+rVV10", "program": "dft", "energy_above_hull_meV_per_atom": 15, "magnetic_order": "none"}, "notes_on_the_results": {"notes": ["This run failed a check, so its figures are only in these notes, as calculated, and aren't given as values. In r²SCAN+rVV10 the gap is only 0.21 eV, under our limit of 0.3 eV, below which a response of third order may be far off. In r²SCAN+rVV10 the least direct gap is only 0.21 eV, under our limit of 0.7 eV, below which a response of third order depends strongly on the gap, and may not be converged.", "d = χ⁽²⁾/2 in pm/V, with x along a and z along c: d₃₁ = −547, d₂₂ = −475, d₃₃ = +371, and symmetry gives the rest.", "Kurtz and Perry's root mean square over orientations, as for a powder, is 608 pm/V. With the pump and its harmonic polarised alike, d reaches 895 pm/V, at θ = 65° from z and φ = −30° from x.", "The electrons' refractive index at low frequency is 3.985 for light polarised across c and 3.964 along it. Miller's ratio, the powder's d over the cube of the mean susceptibility of 14.8, is 0.187 pm/V. The run bounds its own numerical error at 1.81 pm/V in an entry of d.", "Spin–orbit coupling, which this response leaves out, closes the crystal's calculated gap, and if it closes the real one these values don't hold."]}, "run_times": {"this_property": ["r²SCAN DFPT Raman tensors and χ⁽²⁾ with their ground state (10 atoms, 49 k-points, 784-point k-mesh for the density and further k-points of its own for the field's response): 43 min on 16 vCPUs (AMD EPYC)."]}}